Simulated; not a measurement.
{"formula": "CaAl2C2", "space_group": "P-3m1", "property": "Seebeck coefficient against doping and temperature", "of": {"carriers": "holes"}, "method": {"name": "Boltzmann equation at a constant relaxation time, on HSE06's bands with spin–orbit coupling, as our own script fitted them to its levels and r²SCAN's", "program": "The DFT code and BoltzTraP2 26.3.1", "known_error": "In our only tests with gaps over 1 eV in r²SCAN, on three oxides and TiCoSb, whose gaps reach 2.2 eV, it fell short of all 14 measured coefficients, typically by a third."}, "notes": ["BoltzTraP2 interpolated the bands from 459 k-points that symmetry leaves distinct, and misses further points near the edges by about 2 meV.", "Each mass is that of one parabolic band with as many holes and the same conductivity or Seebeck coefficient.", "The values without an axis are for grains of all orientations side by side.", "While one sign of carrier conducts, the coefficient depends on how the relaxation time changes with energy, and not on its length. The second set of values has scattering in proportion to the density of states, which in doped crystals missed measurements by more, nearly always falling short, and sometimes had the wrong sign.", "Doping only moves the Fermi level in the static crystal's bands, which is crude at 10²¹ per cm³. Phonon drag and polarons are left out, and whether the crystal can be so doped or so heated isn't calculated.", "The remaining notes are on the crystal's structure and ground state.", "The gap in r²SCAN is typically 20 to 30% too narrow, by our tests."], "caution": "Some of these results are doubtful; see the notes after them.", "structure": {"cell": {"a": 3.461, "c": 6.248}, "sites": [["Ca", "1a", 0, 0, 0], ["Al", "2d", "1/3", "2/3", 0.3651], ["C", "2d", "1/3", "2/3", 0.7108]], "relaxed_in": "r²SCAN", "starting_structure": "a calculated one from the Open Quantum Materials Database"}, "values": {"net_doping_per_cm3": [1e+18, 1e+19, 1e+20, 1e+21], "seebeck_coefficient_microvolt_per_K": {"300 K": [569, 373, 195, 77], "600 K": [689, 491, 299, 131], "900 K": [748, 550, 354, 171]}, "seebeck_coefficient_with_scattering_by_density_of_states_microvolt_per_K": {"300 K": [485, 290, 115, 52], "600 K": [602, 405, 217, 87], "900 K": [672, 475, 282, 119]}, "seebeck_coefficient_by_axis_microvolt_per_K": {"a": {"300 K": [555, 359, 178, 72], "600 K": [673, 475, 284, 128], "900 K": [740, 543, 348, 172]}, "c": {"300 K": [615, 420, 244, 86], "600 K": [723, 525, 328, 136], "900 K": [762, 564, 366, 170]}}, "conductivity_over_relaxation_time_1e18_per_ohm_m_s": {"300 K": [0.038, 0.38, 3.6, 31], "600 K": [0.034, 0.33, 3.3, 31], "900 K": [0.031, 0.31, 3.1, 29]}, "conductivity_over_relaxation_time_by_axis_1e18_per_ohm_m_s": {"a": {"300 K": [0.044, 0.44, 4.0, 28], "600 K": [0.034, 0.34, 3.3, 28], "900 K": [0.03, 0.3, 2.9, 27]}, "c": {"300 K": [0.026, 0.26, 2.8, 39], "600 K": [0.033, 0.33, 3.4, 37], "900 K": [0.034, 0.34, 3.4, 34]}}, "undoped_seebeck_coefficient_microvolt_per_K": {"900 K": -382}, "undoped_seebeck_coefficient_with_scattering_by_density_of_states_microvolt_per_K": {"900 K": -707}, "undoped_seebeck_coefficient_by_axis_microvolt_per_K": {"a": {"900 K": -537}, "c": {"900 K": 357}}, "undoped_conductivity_over_relaxation_time_1e18_per_ohm_m_s": {"900 K": 0.00097}, "undoped_conductivity_over_relaxation_time_by_axis_1e18_per_ohm_m_s": {"a": {"900 K": 0.0012}, "c": {"900 K": 0.00051}}, "undoped_carriers_of_each_sign_per_cm3": {"900 K": 9600000000000000.0}, "fermi_level_below_the_valence_band_top_eV": {"300 K": [-0.1, -0.04, 0.03, 0.16], "600 K": [-0.27, -0.15, -0.02, 0.15], "900 K": [-0.46, -0.28, -0.1, 0.12]}, "conductivity_mass_in_electron_masses": {"300 K": [0.75, 0.75, 0.78, 0.9], "600 K": [0.84, 0.84, 0.85, 0.92], "900 K": [0.91, 0.91, 0.92, 0.97]}, "seebeck_mass_in_electron_masses": {"300 K": [1.8, 1.8, 2.0, 2.7], "600 K": [2.3, 2.3, 2.3, 2.5], "900 K": [2.4, 2.4, 2.4, 2.5]}, "highest_power_factor_over_relaxation_time_1e10_W_per_m_K2_s": {"300 K": 20, "600 K": 53, "900 K": 85}, "doping_at_that_power_factor_per_cm3": {"300 K": 7e+20, "600 K": 9e+20, "900 K": 1e+21}, "seebeck_coefficient_at_that_power_factor_microvolt_per_K": {"300 K": 97, "600 K": 139, "900 K": 171}, "with_a_coefficient_of_at_least_100_microvolt_per_K": {"highest_power_factor_over_relaxation_time_1e10_W_per_m_K2_s": {"300 K": 20}, "doping_at_that_power_factor_per_cm3": {"300 K": 6e+20}, "seebeck_coefficient_at_that_power_factor_microvolt_per_K": {"300 K": 102}}, "gap_of_these_bands_eV": 1.59}, "ground_state": {"method": "r²SCAN", "program": "dft", "energy_above_hull_meV_per_atom": 0, "magnetic_order": "none"}, "notes_on_the_results": {"notes": ["The bands are r²SCAN's, corrected by a fit to HSE06's own levels at 72 k-points. Near the edges the fit misses a point that is left out of it by about 1 meV, on average.", "The bands have a gap of 1.59 eV, against a gap of 1.12 eV in r²SCAN with spin–orbit coupling.", "Within 0.3 eV of their top, the valence bands have maxima at Γ (one valley, shared by 2 bands).", "The undoped values hang on the gap, and the coefficient above all on the assumption that electrons and holes have the same relaxation time. At 900 K they hold only for a perfect crystal, since a real one's defects can outnumber so few carriers. At 900 K the coefficient can be tens of μV/K off, since the sums count no state over 18 kT from the Fermi level. At 300 and 600 K the gap is too wide for the sums to give them.", "The highest power factor is sought among the dopings of 10¹⁷ to 10²¹ per cm³ that give the coefficient the carriers' own sign, and leave the Fermi level within 0.5 eV of the gap. At 900 K it is still rising at one of those limits. At 300 K its coefficient is under 100 μV/K in size, so the carriers' own conduction of heat would leave a poor thermoelectric."]}, "run_times": {"this_property": ["r²SCAN+SOC single point with band energies, 3 runs (5 atoms, 196 k-points): from 6 s (bands at 22 k-points) to 14 s (bands at 84 k-points) on 4 vCPUs, summing to 28 s.", "r²SCAN+SOC single point with band energies, 2 runs (5 atoms, 196 k-points): 5 s (bands at 195 k-points) and 7 s (bands at 198 k-points) on 16 vCPUs (AMD EPYC).", "Gaussian-process model of a hybrid's correction to the bands, 3 runs: 1 s each on 4 vCPUs (AMD EPYC), summing to 3 s.", "HSE06+SOC single point with band energies, 2 runs (5 atoms, 144 k-points, light settings): 23 s (bands at 20 k-points) and 27 s (bands at 28 k-points) on 16 vCPUs (AMD EPYC).", "BoltzTraP2, band interpolation and Boltzmann transport (5 atoms, 6 bands, 459 irreducible k-points): 9 s on 4 vCPUs (AMD EPYC).", "BoltzTraP2, band interpolation and search for valleys (5 atoms, 6 bands, 459 irreducible k-points): 8 s on 4 vCPUs (AMD EPYC).", "Together these used 20 vCPU-minutes."]}}